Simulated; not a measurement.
{"formula": "AlCl3", "space_group": "C2/m", "property": "relaxed structure and ground state", "method": {"name": "PBE", "program": "dft", "in_general": "The crystal is relaxed with density functional theory in a plane-wave PAW code, using PBE, a GGA functional, with spin. DFT starts from a learned potential's guess (PET-MAD or PET-OMat) where that lies near the starting structure, and from the starting structure too where the guess goes far. A few collinear magnetic orders are tried wherever a moment survives, and the relaxation keeps the starting symmetry unless such an order lowers it. All this is at 0 K, for perfectly ordered crystals, without zero-point energy, spin–orbit coupling, a Hubbard U or long-range dispersion forces."}, "caution": "Some of these results are doubtful; see the notes after them.", "values": {"volume_Å3_per_atom": 26.81, "density_g_per_cm3": 2.06, "formation_energy_eV_per_atom": -1.559, "band_gap_eV": 5.3, "least_direct_gap_eV": 5.42, "magnetic_order": "none"}, "structure": {"cell": {"a": 6.029, "b": 10.442, "c": 7.066, "beta": 105.35}, "sites": [["Al", "4g", 0, 0.1666, 0], ["Cl", "4i", 0.1977, 0, 0.1964], ["Cl", "8j", 0.2575, 0.1816, 0.8036]], "relaxed_in": "PBE", "starting_structure": "a measured one from the Crystallography Open Database", "before_relaxation": {"space_group": "C2/m", "cell": {"a": 5.914, "b": 10.234, "c": 6.148, "beta": 108.25}, "sites": [["Al", "4g", 0, 0.1662, 0], ["Cl", "4i", 0.2147, 0, 0.2263], ["Cl", "8j", 0.2482, 0.1787, 0.7752]]}}, "measured": ["Measured at an unlisted temperature: a = 5.914 Å, b = 10.234 Å, c = 6.148 Å and β = 108.25° (Zhurnal Neorganicheskoi Khimii 37, 266, 1992; COD 1535669). The relaxed volume is 21.4% larger. In the measured cell, the relaxed fractional coordinates put every atom within 0.18 Å of its measured place."], "notes_on_the_results": {"notes": ["Relaxed AlCl₃: space group C2/m, 8 atoms in the primitive cell, 26.81 Å³ per atom, 2.06 g/cm³", "Neighbours: Al has 6 Cl at 2.35 Å [AlCl₆ octahedron, angles 84 to 95°]. Cl1 has 2 Al at 2.35 Å (96° apart). Cl2 has 2 Al at 2.35 Å (96° apart). The shortest Al–Al distance is 3.48 Å.", "The strongest bonds, judged by their lengths, form layers, and the shortest contact between those is Cl–Cl at 4.50 Å.", "Formation energy: −1.559 eV per atom, from fcc Al (space group Fm-3m) and Cl₂ molecules.", "Magnetism: no moments survive from a start with parallel spins.", "Band gap (PBE): 5.30 eV, indirect, from the zone-boundary point k = (0, 1, 0) to Γ. The least direct gap is 5.42 eV, at the zone-boundary point k = (0, 1, 0). Here k is in the reciprocal axes of the conventional cell."], "on_the_method": {"caveats": ["Its layers, chains or molecules are all but unbound in this functional, so its volume probably depends on where the relaxation stopped."]}}, "run_times": {"this_calculation": ["PBE single point (8 atoms, 60 k-points, spin-polarised): 3 s on 4 vCPUs (AMD EPYC).", "PBE relaxation, 2 runs (8 atoms): 3 s (48 k-points, 2 steps) and 8 s (60 k-points, 11 steps) on 4 vCPUs (AMD EPYC).", "PBE relaxation (8 atoms, 180 k-points, 2 steps): 6 s on 16 vCPUs (AMD EPYC).", "PBE single point with band energies, 2 runs (8 atoms, 48 k-points): 3 s (bands at 10 k-points) and 6 s (bands at 97 k-points) on 4 vCPUs (AMD EPYC).", "Together these used 3.1 vCPU-minutes."]}}